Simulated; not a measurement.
{"formula": "Sr2RhTaO6", "space_group": "Fm-3m", "property": "spin–orbit splittings at the band edges", "method": {"name": "r²SCAN with spin–orbit coupling", "program": "dft", "known_error": "In our tests on 11 semiconductors with no atom heavier than tellurium, r²SCAN's split-off energies were typically 5% under the measured ones (in Carrier and Wei, arXiv:cond-mat/0403409), while its gaps are usually too narrow, and its spin splittings have had only one test against measurement (Sakano et al., arXiv:1205.3005)."}, "notes": ["The bands, and so the gap, were made self-consistent with spin–orbit coupling, with no atom moved.", "The crystal has an inversion, which with time reversal keeps every level twofold, so no band's spins are split.", "The remaining notes are on the crystal's structure and ground state.", "In our tests on compounds of Rh, Ir, Pd, Pt or Au with oxygen or a halogen, the gap in r²SCAN was typically 30 to 50% narrower than HSE06's, which may itself be too wide."], "values": {"r²SCAN_gap_without_the_coupling_eV": 1.76, "r²SCAN_gap_with_the_coupling_eV": 1.71, "valence_top_at": "X", "conduction_bottom_at": "Γ", "valence_spin_splitting_meV": 0, "valence_spin_splitting_coefficient_α_eV_Å": 0, "conduction_spin_splitting_meV": 0, "conduction_spin_splitting_coefficient_α_eV_Å": 0}, "structure": {"cell": {"a": 7.953}, "sites": [["Sr", "8c", 0.25, 0.25, 0.25], ["Rh", "4a", 0, 0, 0], ["Ta", "4b", 0.5, 0.5, 0.5], ["O", "24e", 0.2529, 0, 0]], "relaxed_in": "r²SCAN", "starting_structure": "a calculated one from the Alexandria database"}, "ground_state": {"method": "r²SCAN", "program": "dft", "energy_above_hull_meV_per_atom": 9, "magnetic_order": "none"}, "notes_on_the_results": {"notes": ["Without the coupling, neither edge is a threefold level that lies clear of the other bands, so no split-off energy is given.", "The remaining notes are on the crystal's structure and ground state.", "The crystal lies 9 meV per atom above another structure of this formula, one from our own calculations in space group P2_1/c."]}, "run_times": {"this_property": ["r²SCAN+SOC single point with band energies (10 atoms, 4×4×4 k-mesh, with a search for the band edges over many further k-points): 9 s on 16 vCPUs (Intel Xeon)."]}}